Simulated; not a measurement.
{"formula": "VO2", "space_group": "Pnma", "property": "relaxed structure and formation energy", "method": {"name": "r²SCAN+U (U = 1 eV on V)", "program": "dft", "known_error": "On oxides and halides with a U in our tests, it missed measured formation enthalpies by 0.03 eV per atom and volumes by 1% on average. Its competing phases and elements may have used any of our builds. Put on one zero, their energies agreed within 0.13 meV per atom in nine of ten, but about one magnetic run in fifty ended in another state."}, "notes": ["A learned potential took the relaxation's first steps, and DFT finished it. No distortion of lower symmetry was looked for, except any that an order of spins or orbitals brings, so the crystal may be unstable against one.", "The hull is built from a list of measured and predicted phases of these elements, in the same method. Most of those were relaxed by a learned potential and then loosely by DFT, which in a few left the potential's cell as it was.", "The energies of the metals with a U, and of O₂, F₂ and Cl₂, each have a shift that is fitted to measured formation enthalpies.", "A label such as O1 counts that element's sites, in the structure's order.", "A crystal with this formula and space group has been made, but this one began from another, predicted structure, and needn't have the same arrangement of atoms.", "The formation energy is relative to V's fitted energy and O₂'s fitted energy.", "In our tests on six oxides and oxyhalides of Ti or V with one d electron, the gap in r²SCAN with a U was 0.1 to 0.7 eV too narrow in three, but about 0.8 too wide in the three whose measured gaps are only 0.1 to 0.2 eV.", "r²SCAN+U can choose the wrong magnetic order, or give one to a crystal that really has none.", "A U can give moments to a compound with one d electron that really has none, as it does the metal SrVO₃, and VO₂, whose ions really pair."], "caution": "Some of these results are doubtful; see the notes after them.", "values": {"formation_energy_eV_per_atom": -2.436, "energy_above_hull_meV_per_atom": 29, "band_gap_eV": 0.74, "gap_is_direct": false, "least_direct_gap_eV": 0.88, "density_g_per_cm3": 3.02, "volume_Å3_per_atom": 15.2, "magnetic_order": "ferromagnetic", "kind_of_order_is_decided_in_this_method": true, "net_moment_μB_per_formula_unit": 1.0, "dimensions_of_bonding": 3, "is_polar": false, "nearest_neighbours_Å": {"V–O": 1.67}, "neighbours": {"V": "5 O (1 at 1.67, 2 at 1.90 and 2 at 1.93 Å) [VO₅ square pyramid]", "O1": "2 V at 1.67 and 1.90 Å (158° apart)", "O2": "3 V (1 at 1.90 and 2 at 1.93 Å)"}, "shortest_distances_of_other_pairs_Å": {"V–V": 2.99}, "lowest_mixture_of_other_formulas": [{"formula": "V8O15", "space_group": "P-1", "share_of_atoms": 0.548, "formation_energy_eV_per_atom": -2.483, "structure_is_from": "the Materials Project"}, {"formula": "V6O13", "space_group": "C2/m", "share_of_atoms": 0.452, "formation_energy_eV_per_atom": -2.405, "structure_is_from": "the Materials Project"}], "energy_above_that_mixture_meV_per_atom": 12}, "measured": ["Measured on VO2 (monoclinic M1, P21/c): band gap 0.7 eV (approximate, insulating phase below 68 C).", "Measured on VO2 (monoclinic): band gap 0.7 eV (semiconducting phase below 67 C).", "Measured on V2O4 (P21/c): density 4.65 g/cm³.", "Measured on VO2 (monoclinic, P21/c): density 4.65 g/cm³ (X-ray density).", "Measured on VO2 (P21/c): density 4.65 g/cm³ (specific gravity).", "Measured on VO2 (monoclinic, P21/c): formation enthalpy -718 kJ/mol (298 K).", "Measured on VO2 (P21/c): formation enthalpy -713 kJ/mol, or -2.46 eV/atom (298 K).", "Measured on VO2 (II): formation enthalpy -721 kJ/mol, or -2.49 eV/atom (298 K).", "Measured on VO2 (phase not stated): optical gap 0.6 eV (threshold of d-d transitions, semiconducting phase, optical absorption).", "Measured on VO2 (P21/c): volume 9.79 Å³/atom (diffraction).", "Measured on VO2 (P21/c): volume 9.84 Å³/atom (diffraction)."], "structure": {"cell": {"a": 5.634, "b": 3.65, "c": 8.867}, "sites": [["V", "4c", -0.0284, 0.25, 0.1321], ["O", "4c", 0.203, 0.25, 0.2884], ["O", "4c", 0.4481, 0.25, 0.5818]], "relaxed_in": "r²SCAN+U (U = 1 eV on V)", "before_relaxation": {"source": "a calculated one from the Alexandria database", "space_group": "Pnma", "cell": {"a": 5.999, "b": 3.765, "c": 8.858}, "sites": [["V", "4c", 0.0138, 0.25, 0.1341], ["O", "4c", 0.2848, 0.25, 0.2507], ["O", "4c", 0.4374, 0.25, 0.577]]}}, "notes_on_the_results": {"notes": ["The crystal's relaxation moved far from the starting structure.", "Through its 5 O, V shares edges with 2 V, and corners with 4 V (V–O–V 142 to 158°).", "The crystal lies 29 meV per atom above another structure of this formula, one from our own calculations in space group P2_1/c. That structure has a formation energy of −2.465 eV per atom and 9.8 Å³ per atom, and is listed with 12 atoms in its primitive cell. On its own mesh of k-points, that structure's gap is 0.6 eV in r²SCAN+U (a full calculation may find another magnetic order, and a gap that differs by about 1 eV).", "Another structure of this formula, a measured one (COD 3000344) in space group P2_1/c, lies 20 meV per atom below the crystal.", "The gap depends on the magnetic order: on the k-points of the final runs in r²SCAN+U, an order with opposed spins at +13.6 meV per V has a gap about 0.5 eV wider than the given order's.", "Occupations of the d shells' natural orbitals, out of 1 for each spin, with U = 1 eV on V: V, majority 0.94, 0.34, 0.32, 0.31, 0.26 and minority 0.27, 0.26, 0.22, 0.21, 0.09.", "The electrons with a U may settle in several states, and this is the lowest that a search found in this cell.", "The band gap is indirect, from the zone-boundary point k = (0, 0.5, 0.5) to Γ. Both edges of the gap belong to the majority spin. The least direct gap within one spin lies at Γ. Here k is in the reciprocal axes of the conventional cell."]}, "run_times": {"relaxation_and_ground_state": ["The learned potential PET-OMat, first guess at the structure, which DFT may not use (12 atoms): 10 s on 4 vCPUs (Intel Xeon).", "r²SCAN+U single point, 13 runs (12 atoms): from 5 s (96 k-points, light settings) to 20 s (210 k-points, spin-polarised) on 4 vCPUs (AMD EPYC), summing to 2.7 min.", "r²SCAN+U single point, 12 runs (spin-polarised): from 7 s (24 atoms, 48 k-points, light settings) to 71 s (48 atoms, 64 k-points) on 16 vCPUs, summing to 3.7 min.", "r²SCAN+U search for the lowest filling of the orbitals, 2 runs (12 atoms, 18 k-points, spin-polarised, light settings): 7 to 8 s each on 4 vCPUs (AMD EPYC).", "r²SCAN+U relaxation, 4 runs (spin-polarised): from 13 s (24 atoms, 32 k-points, 6 steps) to 28 s (48 atoms, 18 k-points, 6 steps) on 16 vCPUs (AMD EPYC), summing to 78 s.", "r²SCAN+U single point with band energies, 3 runs (12 atoms, 256 k-points, spin-polarised): from 9 s (bands at 8 k-points) to 17 s (bands at 149 k-points) on 16 vCPUs (AMD EPYC), summing to 38 s.", "Together these used 1.7 vCPU-hours."]}}